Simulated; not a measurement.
{"formula": "WO3", "space_group": "P4/nmm", "property": "shifts of the vibrations at Γ with pressure", "method": {"name": "harmonic modes at Γ, from force constants by perturbation theory in r²SCAN, in cells with 2% less and more volume, with the shape and atoms relaxed", "program": "The DFT code, with our own scripts for the modes and their slopes", "known_error": "In our tests on 14 insulators without moments, half of 62 measured slopes, all under 10 cm⁻¹ per GPa, were met within 0.4, and nine in ten within 1.1."}, "notes": ["A Grüneisen parameter is −d ln ν/d ln V, and a slope is that times the frequency over the bulk modulus, both at zero pressure and 0 K.", "A line whose frequency is imaginary or zero is given no shift.", "In our tests, two codes' Grüneisen parameters differed by up to 0.15 for lines above 170 cm⁻¹, and mostly by up to 0.4 for those from 90 to 150, and none under 90 was compared. For a line near 90 cm⁻¹ that pressure softens fast, they were −5.9 and −4.4.", "Polar modes are taken at their transverse frequencies.", "A negative frequency is an imaginary one.", "The values leave out spin–orbit coupling.", "The remaining notes are on the crystal's structure and ground state.", "A real form can lie above another if it is made at high pressure or temperature. DFT can also misrank two forms, as r²SCAN puts rutile above anatase, and hcp Co above bcc."], "caution": "Some of these results are doubtful; see the notes after them.", "values": {"highest_mode_slope_cm-1_per_GPa": null, "highest_mode_gruneisen_parameter": null, "least_gruneisen_parameter_of_modes_from_50_cm-1": null, "modes": [{"frequency_cm-1": -166, "symmetry": "Eu", "allowed_in": "infrared", "gruneisen_parameter": null, "slope_cm-1_per_GPa": null, "kinetic_energy_and_motion": "O 81%, W 19%; stretches W–O"}, {"frequency_cm-1": -70, "symmetry": "A1u", "allowed_in": "neither Raman nor infrared", "gruneisen_parameter": null, "slope_cm-1_per_GPa": null, "kinetic_energy_and_motion": "O 100%"}, {"frequency_cm-1": 147, "symmetry": "A1g", "allowed_in": "Raman", "gruneisen_parameter": null, "slope_cm-1_per_GPa": null, "kinetic_energy_and_motion": "W 95%"}, {"frequency_cm-1": 245, "symmetry": "Eg", "allowed_in": "Raman", "gruneisen_parameter": null, "slope_cm-1_per_GPa": null, "kinetic_energy_and_motion": "W 51%, O 49%"}, {"frequency_cm-1": 249, "symmetry": "B1u", "allowed_in": "neither Raman nor infrared", "gruneisen_parameter": null, "slope_cm-1_per_GPa": null, "kinetic_energy_and_motion": "O 100%"}, {"frequency_cm-1": 250, "symmetry": "Eu", "allowed_in": "infrared", "gruneisen_parameter": null, "slope_cm-1_per_GPa": null, "kinetic_energy_and_motion": "O 100%"}, {"frequency_cm-1": 320, "symmetry": "Eu", "allowed_in": "infrared", "gruneisen_parameter": null, "slope_cm-1_per_GPa": null, "kinetic_energy_and_motion": "O 99%"}, {"frequency_cm-1": 342, "symmetry": "A2u", "allowed_in": "infrared", "gruneisen_parameter": null, "slope_cm-1_per_GPa": null, "kinetic_energy_and_motion": "O 85%, W 15%"}, {"frequency_cm-1": 368, "symmetry": "Eg", "allowed_in": "Raman", "gruneisen_parameter": null, "slope_cm-1_per_GPa": null, "kinetic_energy_and_motion": "O 51%, W 49%"}, {"frequency_cm-1": 471, "symmetry": "B2u", "allowed_in": "neither Raman nor infrared", "gruneisen_parameter": null, "slope_cm-1_per_GPa": null, "kinetic_energy_and_motion": "O 100%"}, {"frequency_cm-1": 524, "symmetry": "B1u", "allowed_in": "neither Raman nor infrared", "gruneisen_parameter": null, "slope_cm-1_per_GPa": null, "kinetic_energy_and_motion": "O 100%; stretches W–O"}, {"frequency_cm-1": 598, "symmetry": "Eu", "allowed_in": "infrared", "gruneisen_parameter": null, "slope_cm-1_per_GPa": null, "kinetic_energy_and_motion": "O 100%; stretches W–O"}, {"frequency_cm-1": 829, "symmetry": "A2u", "allowed_in": "infrared", "gruneisen_parameter": null, "slope_cm-1_per_GPa": null, "kinetic_energy_and_motion": "O 95%; stretches W–O"}, {"frequency_cm-1": 832, "symmetry": "A1g", "allowed_in": "Raman", "gruneisen_parameter": null, "slope_cm-1_per_GPa": null, "kinetic_energy_and_motion": "O 95%; stretches W–O"}, {"frequency_cm-1": 1055, "symmetry": "A2u", "allowed_in": "infrared", "gruneisen_parameter": null, "slope_cm-1_per_GPa": null, "kinetic_energy_and_motion": "O 100%; stretches W–O"}], "bulk_modulus_GPa": 149, "percent_change_of_axes_for_1_percent_of_volume": {"a": 0.16, "c": 0.67}}, "measured": ["Measured on WO3 (P21/c): bulk modulus 27 GPa."], "structure": {"origin_choice": 2, "cell": {"a": 5.3, "c": 3.97}, "sites": [["W", "2c", 0.25, 0.25, 0.0702], ["O", "2c", 0.25, 0.25, 0.5083], ["O", "4d", 0, 0, 0]], "relaxed_in": "r²SCAN", "starting_structure": "a calculated one from the Materials Project"}, "ground_state": {"method": "r²SCAN", "program": "dft", "energy_above_hull_meV_per_atom": 10, "magnetic_order": "none"}, "notes_on_the_results": {"notes": ["The lines at 829 and 832 cm⁻¹ move too unevenly on the two sides to have a single slope. Squeezing and stretching give Grüneisen parameters of 0.03 and −0.25 at 829 cm⁻¹; −0.18 and −0.47 at 832 cm⁻¹. Any other figure for such a line is the mean of the two sides', and counts as no value.", "An imaginary frequency means that in r²SCAN the crystal would distort along that vibration. Moving the atoms along the vibration at 166i cm⁻¹ would lower the space group to Aem2 or Pmn2_1, or further, depending on how its components are combined.", "No shift counts as a value, since the structure is unstable as calculated.", "Its harmonic spectrum, by frozen waves, has a mode of 165i cm⁻¹ at Γ, so the crystal may distort at 0 K, and all of this is for the undistorted structure.", "The remaining notes are on the crystal's structure and ground state.", "The crystal lies 10 meV per atom above another structure of this formula, a measured one (COD 2106293) in space group P-1.", "At its size, the gap in r²SCAN is typically 20 to 40% too narrow, by our tests, and can be under half the real one."]}, "run_times": {"this_property": ["r²SCAN relaxation in a fixed cell, 7 runs (8 atoms, 350 k-points): from 9 s (3 steps) to 18 s (4 steps) on 4 vCPUs (AMD EPYC), summing to 90 s.", "r²SCAN DFPT Γ-point phonons with their ground state, 3 runs (8 atoms, 200 k-points): 14 to 19 s each on 16 vCPUs (AMD EPYC), summing to 50 s.", "Together these used 19 vCPU-minutes."]}}